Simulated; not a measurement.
{"fragment": "Al(C2H5)2", "formula": "AlC4H10", "face": "RuAl(110)", "about": "Part of a network of reactions for the thermal atomic layer deposition of RuAl on itself. The slab was cut from the crystal at rev-vdW-DF2's lattice (a = 2.993 Å), and is 6.3 Å thick, with its lowest 50% of atoms held and Al and Ru outermost. In rev-vdW-DF2 its surface energy is 42% above that of the lowest face that was tried, (100), at chemical potentials midway between those of the film's equilibria with its two neighbouring solids. In rev-vdW-DF2's tests of this slab with Cl, CO and an adatom, a finer k-mesh than the energies' moved an energy of adsorption by up to 0.007 eV (0.4%), a wider cell (where the site was the same) by 0.01 eV (0.6%), and more held layers by 0.05 eV (2.7%), where the percentages are of those energies' mean size. The clean slab has no moment in rev-vdW-DF2, but r²SCAN+rVV10 has a magnetic state that is 1 meV an atom lower, which isn't used.", "method": "Plane-wave PAW DFT. rev-vdW-DF2 made the structures and vibrations, from starts that learned potentials proposed, and r²SCAN+rVV10, optB88-vdW and RPBE are single points on those structures. optB88-vdW is close kin to rev-vdW-DF2, so their agreement shows little, and RPBE has no dispersion, so it binds large fragments too weakly. A star marks what is adsorbed. Each fragment is alone in its cell on a clean face, where a film that grows is crowded and rough. Energies are electronic, with no zero-point energy unless they say so. The slab is Al32Ru32, with its lowest 32 atoms held, in a cell of 1.01 nm² by 25 Å, with a dipole correction. Its k-mesh is 2×2 shifted for structures and 3×3 for energies, which are extrapolated from a Gaussian smearing of 0.2 eV. Each energy had a search for lower electronic states. rev-vdW-DF2's also tested for a magnet, and the other methods have spin only where it found one. Free molecules and solids were relaxed in rev-vdW-DF2 too, in cells and meshes of their own, and each method has one cutoff for them and the slab. Atoms count as bonded within 1.22 times the sum of their covalent radii plus 0.1 Å, and hollows of different stacking aren't told apart. Wavenumbers are with the slab held still, so by the reduced mass the stretch of a bond to one of its atoms is too low, by up to about half where that atom is much the lighter.", "search": "The learned potential PET-MAD relaxed 112 starts, which were made by docking it at random sites. It then tried 96 changes to the lowest. Another learned potential relaxed 144 more starts. DFT relaxed 5 of the proposed structures.", "known_errors": ["Against 9 binding energies of H, O and small molecules on Ru, Rh and Ir, derived from measurements, the mean absolute error was 0.33 eV (29% of the mean size) in rev-vdW-DF2, 0.49 (43%) in r²SCAN+rVV10, 0.33 (29%) in optB88-vdW and 0.29 (25%) in RPBE. In rev-vdW-DF2, all of them were too strong. RPBE's error is mostly that of NH₃ and two alkanes, which it binds too weakly or not at all. In rev-vdW-DF2, 7 differences between them of over 0.2 eV (0.61 on average) were 25% off, and 100% had the right sign. So rev-vdW-DF2 missed our pass mark (0.2 eV and 25%, with differences under 50% off and 85% right in sign). Trends between faces are barely tested. No measured case had a halogen, a precursor or a large ligand, or was on Mo or a compound.", "In all 26 whole reactions that were checked against tabulated enthalpies (of metal halides, carbonyls and RuO₄), all four methods put the way from the gaseous precursor to the film too far uphill, by a mean 1.6 to 1.9 eV a molecule (47% to 57% of the mean size). Their spread doesn't show this error, and how it's shared among the steps is unknown.", "A random 75 early fragments were searched again, about three times as hard and from another seed. In rev-vdW-DF2 that found a state over 0.1 eV lower (3% of a mean formation energy) in 6 of them, by at most 0.8 eV. The larger ones among them had had about 50 to 65 starts on PET-MAD, where later ones have 112."], "first_starts_that_became_something_else_on_PET-MAD": {"Al(C2H5)* + C2H5*": 14}, "formation_energy_eV": {"reaction": "Al(solid) + 4 CH4(g) → Al(C2H5)2* + 3 H2(g)", "rev-vdW-DF2": 0.92, "r²SCAN+rVV10": 1.0, "optB88-vdW": 0.81, "RPBE": 2.27, "range": "1.46 eV, 117% of their mean size (0.19 eV without RPBE)", "signs": "agree"}, "in_rev-vdW-DF2": {"bonded": "Al to 2 Al and 2 Ru; C to 1 Ru", "bonds_to_the_slab_Å": {"Al1–Ru(s)": [2.45, 2.48], "Al1–Al(s)": [2.88, 2.93], "C2–Ru(s)": [2.35]}, "own_bonds_Å": {"Al1–C2": 2.2, "C2–C5": 1.54, "Al1–C9": 1.98, "C9–C12": 1.53}, "bader_charge_e": 0.7, "bader_charges_e": {"Al1": 1.89, "C2": -0.49, "C5": 0.02, "C9": -0.65, "C12": 0.04}, "work_function_eV": {"clean": 4.91, "with_it": 4.43}, "d_band_centre_of_the_bonded_atoms_when_clean_eV": -0.83, "largest_move_of_a_slab_atom_Å": 0.22, "wavenumbers_cm-1": "38 52 64 70 115 141 164 171 211 229 260 272 283 378 485 572 602 869 901 935 940 968 991 1134 1159 1187 1214 1364 1367 1383 1388 1421 1435 1438 1448 2850 2893 2897 2917 2921 2947 2951 2970 2973 2982", "poses_and_their_eV_above_it_on_the_structures_mesh": [["Al to 2 Al and 2 Ru; C to 1 Ru", 0.0], ["Al to 2 Al and 2 Ru; C to 1 Ru; H to 1 Ru", 0.01], ["Al to 2 Al and 2 Ru; C to 1 Ru; H to 1 Ru", 0.03]], "structure_Å": "Al1 0.00 0.00 1.98; C2 -1.37 -1.65 2.49; H3 -0.51 -1.83 3.18; H4 -1.70 -2.68 2.29; C5 -2.48 -0.89 3.23; H6 -2.62 -1.28 4.25; H7 -3.44 -0.98 2.69; H8 -2.30 0.20 3.31; C9 0.65 0.61 3.75; H10 1.52 -0.04 3.96; H11 -0.10 0.37 4.51; C12 1.06 2.09 3.85; H13 1.48 2.33 4.84; H14 0.21 2.76 3.68; H15 1.82 2.35 3.09; Al(s) -1.81 1.14 -0.03; Al(s) 1.61 -1.29 -0.03; Ru(s) 0.81 1.21 -0.04; Ru(s) -1.01 -1.34 0.19"}, "run_times": ["a search for a fragment's poses with the learned potential PET-MAD (79 atoms): 910 s on 16 vCPUs (Intel Xeon).", "relaxations with a learned potential, and not DFT (79 atoms): 20 s on one shared H100.", "rev-vdW-DF2 relaxation of a slab, 6 runs (64 to 79 atoms): 22 to 387 s each on 16 vCPUs (AMD EPYC, Intel Xeon).", "rev-vdW-DF2 single point on a slab, with a search for lower electronic states, 3 runs (64 to 79 atoms): 15 to 615 s each on 16 vCPUs (AMD EPYC, Intel Xeon).", "r²SCAN+rVV10 single point on a slab, with a search for lower electronic states, 2 runs (64 to 79 atoms): 130 to 202 s each on 16 vCPUs (AMD EPYC, Intel Xeon).", "optB88-vdW single point on a slab, with a search for lower electronic states, 2 runs (64 to 79 atoms): 29 to 84 s each on 16 vCPUs (AMD EPYC).", "RPBE single point on a slab, with a search for lower electronic states, 2 runs (64 to 79 atoms): 24 to 39 s each on 16 vCPUs (AMD EPYC).", "rev-vdW-DF2 force constants of an adsorbate by finite differences in the DFT code, 3 runs (79 atoms): 240 to 625 s each on 16 vCPUs (AMD EPYC, Intel Xeon)."]}